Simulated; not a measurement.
{"formula": "Ag2AuSn", "space_group": "I-4m2", "property": "Bader charges", "method": {"name": "r²SCAN, with Bader's analysis of the density", "program": "our DFT code", "known_error": "In our tests on over 100 crystals, our DFT code's and VASP's mean charges of an element differed by 0.01 e in the median, and by about 0.3 e at most, in perchlorates, where our DFT code's match a calculation with all the electrons."}, "notes": ["Sites are numbered by element in the order of the structure's list, and are given only where an element's atoms differ by 0.05 e or more.", "A Bader charge is not an oxidation state: in a salt it's usually smaller, and in an alloy it also counts how the atoms share the space.", "Our own script averages the atoms' charges, and gives any maximum of the density on a bond between two like atoms of a non-metal or metalloid to those atoms.", "Electrons between the atoms, as in an electride, count as an atom's unless the density has a maximum there.", "The values leave out spin–orbit coupling."], "values": {"mean_charges_e": {"Ag": 0.04, "Au": -0.58, "Sn": 0.49}, "charges_of_unlike_sites_e": {"Ag1": 0.0, "Ag2": 0.08}, "mean_basin_volumes_Å3": {"Ag": 17.5, "Au": 21.5, "Sn": 19.4}}, "structure": {"cell": {"a": 4.37, "c": 7.936}, "sites": [["Ag", "2a", 0, 0, 0], ["Ag", "2c", 0, 0.5, 0.25], ["Au", "2b", 0, 0, 0.5], ["Sn", "2d", 0, 0.5, 0.75]], "relaxed_in": "r²SCAN", "starting_structure": "a calculated one from the Alexandria database"}, "ground_state": {"method": "r²SCAN", "program": "our DFT code", "energy_above_hull_meV_per_atom": 57, "magnetic_order": "none"}, "run_times": {"this_property": ["Our DFT code, r²SCAN single point with Bader charges (4 atoms, 15×15×15 k-mesh): 31 s on 4 vCPUs (AMD EPYC)."]}}